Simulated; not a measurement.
{"fragment": "cyclo[C(CH2)CHCHCHCH]", "formula": "C6H6", "covered_by": "N*, 14 in the cell, or 12.1 a nm²", "face": "Al₃Sc(111)", "about": "Part of a network of reactions for the thermal atomic layer deposition of Al3Sc on itself. The slab was cut from the crystal at rev-vdW-DF2's lattice (a = 4.094 Å), and is 7.3 Å thick, with its lowest 50% of atoms held and Al and Sc outermost. In rev-vdW-DF2 it had the lowest surface energy of 9 endings of 5 low-index faces that aren't polar, each in its smallest cell, at chemical potentials midway between those of the film's equilibria with its two neighbouring solids. In rev-vdW-DF2's tests of this slab with Cl, CO and an adatom, a finer k-mesh than the energies' moved an energy of adsorption by up to 0.03 eV (2.3%), a wider cell (where the site was the same) by 0.04 eV (2.8%), and more held layers by 0.11 eV (7.6%), where the percentages are of those energies' mean size.", "method": "Plane-wave PAW DFT in our DFT code. rev-vdW-DF2 made the structures and vibrations, from starts that learned potentials proposed, and r²SCAN+rVV10, optB88-vdW and RPBE are single points on those structures. optB88-vdW is close kin to rev-vdW-DF2, so their agreement shows little. RPBE has no dispersion, so it binds large fragments too weakly, to the slab and to each other. A star marks what is adsorbed. Energies are electronic, with no zero-point energy unless they say so. PET-MAD ran with D3 dispersion. The slab is Al48Sc16, with its lowest 32 atoms held, in a cell of 1.16 nm² by 22.5 Å, with a dipole correction. Its k-mesh is 2×2 shifted for structures and 3×3 shifted for energies, which are extrapolated from a Gaussian smearing of 0.2 eV. Each energy had a search for lower electronic states. rev-vdW-DF2's also tested for a magnet, and the other methods have spin only where it found one. In a bond or a structure the slab's atoms are marked (s) and the layer's (l), and z is from the slab's highest atom under the layer alone. Atoms count as bonded within 1.22 times the sum of their covalent radii plus 0.1 Å, and hollows of different stacking aren't told apart. Wavenumbers are with the slab held still, so by the reduced mass the stretch of a bond to one of its atoms is too low, by up to about half where that atom is much the lighter. The layer is held still too, so the stretch of a heavy atom's bond to one of its light atoms can be several times too low. The layer's copies are spectators, and whatever the equation names is added to them. Every structure has that same count, which stay whole on the slab but are arranged anew, and its energy is taken against the layer alone, as its own search arranged it, which needn't be the lowest way. What is added can squeeze the spectators into the rest of a small cell, which can cost more than on a wide face at this coverage. Only a metal atom that is added, bare or in a complex, may bond to spectators, and not if one of its ligands is their like. Any other bond to one counts as another species, and so as another step. Whether such a layer would form, or last at a process's temperature, isn't tested here.", "the_layer_alone_in_rev-vdW-DF2": {"copies_by_their_bonds": {"N to 2 Al and 1 Sc": 7, "N to 3 Al and 1 Sc": 4, "N to 3 Al and 2 Sc": 2, "N to 3 Al": 1}, "copies_under_a_slab_atom": 6, "it_rebuilds_the_face": "It moves atoms of the slab by up to about 1.8 Å."}, "known_errors": ["Against 9 binding energies of H, O and small molecules on Ru, Rh and Ir, derived from measurements, the mean absolute error was 0.33 eV (29% of the mean size) in rev-vdW-DF2, 0.49 (43%) in r²SCAN+rVV10, 0.33 (29%) in optB88-vdW and 0.29 (25%) in RPBE. In rev-vdW-DF2, all of them were too strong. RPBE's error is mostly that of NH₃ and two alkanes, which it binds too weakly or not at all. In rev-vdW-DF2, 7 differences between them of over 0.2 eV (0.61 on average) were 25% off, and 100% had the right sign. So rev-vdW-DF2 missed our pass mark (0.2 eV and 25%, with differences under 50% off and 85% right in sign). Trends between faces are barely tested. No measured case had a halogen, a precursor or a large ligand, or was on Mo or a compound.", "That check is of clean faces. Among spectators only two values were checked, water's binding among O on Ru and CO's barrier to burning among O on Rh (with 0.44 of a layer, against the measured 0.5), and the mean absolute error was 0.18 eV (20% of the mean size) in rev-vdW-DF2, 0.33 (37%) in r²SCAN+rVV10, 0.18 (21%) in optB88-vdW and 0.27 (30%) in RPBE. These are too few for a pass.", "A lower arrangement may exist. A fragment that is no step's reactant has seldom had such a start.", "Of 161 random states and tops on covered faces, a search twice as long from another seed found one lower by over 0.1 eV for 29 (18%), by 1.12 eV at most, and only a higher one for 25. It found one for 1 of the 2 that had none.", "In 14 random cases with no spin in the narrower cells, VASP's r²SCAN+rVV10 gave the saddles' heights over their two ends within 0.008 eV of this program's on average (1.0% of their mean size), and 0.04 eV at worst."], "search": "The learned potential PET-MAD relaxed 64 starts, and then 48 changes to the lowest. Some were set aside, as it bonded to a spectator (6 starts); two spectators came within bonding distance (3 starts). Another learned potential relaxed the lowest again. DFT relaxed 5 of the proposed structures.", "reaction": "cyclo[C(CH2)CHCHCHCH](g) → cyclo[C(CH2)CHCHCHCH]*", "its_energy_eV": {"covered": {"rev-vdW-DF2": -3.39, "r²SCAN+rVV10": -3.78, "optB88-vdW": -3.47, "RPBE": -1.87, "range": "1.91 eV, 61% of their mean size (0.39 eV without RPBE)", "signs": "agree"}, "clean": {"rev-vdW-DF2": -2.49, "r²SCAN+rVV10": -2.62, "optB88-vdW": -2.45, "RPBE": -1.2}}, "rise_from_the_clean_face_eV": {"rev-vdW-DF2": -0.9, "r²SCAN+rVV10": -1.16, "optB88-vdW": -1.02, "RPBE": -0.67, "range": "0.49 eV, 52% of their mean size (0.26 eV without RPBE)", "signs": "agree"}, "in_rev-vdW-DF2": {"bonded": "C to 1 Al and 1 Sc; C to 1 Sc (×2); C to 1 Al (×2)", "bonded_on_the_clean_face": "C to 1 Al; C to 1 Sc (×5)", "bonds_to_the_slab_Å": {"C1–Al(s)": [2.1], "C1–Sc(s)": [2.61], "C4–Sc(s)": [2.5], "C5–Sc(s)": [2.62], "C7–Al(s)": [2.3], "C11–Al(s)": [2.33]}, "own_bonds_Å": {"C1–C4": 1.49, "C4–C5": 1.41, "C5–C7": 1.45, "C7–C9": 1.41, "C4–C11": 1.44, "C9–C11": 1.42}, "bader_charge_e": "not given, as its basins were doubtful", "work_function_eV": {"the_layer_alone": 3.29, "with_it": 3.46}, "wavenumbers_cm-1": "104 117 124 209 220 283 315 416 584 613 654 668 717 763 813 834 869 922 973 1026 1035 1040 1059 1189 1211 1346 1348 1384 1397 1456 2904 2964 3101 3113 3118 3128", "to_the_nearest_spectators_Å": ["H6–N(l) 2.57", "H6–N(l) 2.86", "C11–N(l) 3.04"], "structure_Å": "C1 0.00 0.00 0.71; H2 0.67 0.78 1.11; H3 -0.93 0.03 1.30; C4 0.62 -1.34 0.86; C5 1.98 -1.65 0.69; H6 2.79 -0.93 0.57; C7 2.18 -3.08 0.87; H8 3.14 -3.56 1.07; C9 0.91 -3.62 1.20; H10 0.70 -4.66 1.43; C11 -0.05 -2.59 1.11; H12 -1.10 -2.67 1.41; Sc(s) 0.93 -0.86 -1.57; Al(s) -0.85 1.17 -0.82; Al(s) 2.29 -3.43 -1.40; Al(s) -0.67 -3.36 -1.00; N(l) 4.78 -2.05 -0.61; N(l) 3.15 0.47 -1.91; N(l) -2.06 -4.30 -0.41"}, "doubts": ["Some of these results are doubtful; see the notes after them."], "notes_on_the_results": {"doubts": ["cyclo[C(CH2)CHCHCHCH]*, with the layer, moves an atom of the slab by about 2.2 Å, so it doesn't simply lie on the face as that was cut."]}, "run_times": ["a search for a fragment's layers with the learned potential PET-MAD (84 atoms): 2,096 s on 16 vCPUs (AMD EPYC).", "anneals by molecular dynamics, and relaxations with a learned potential, and not DFT (78 atoms): 78 s on one shared H100.", "relaxations with a learned potential, and not DFT, 2 runs (78 to 90 atoms): 1 to 2 s each on one shared H100.", "rev-vdW-DF2 relaxation of a slab in our DFT code, 10 runs (78 to 90 atoms): 44 to 196 s each on 16 vCPUs (AMD EPYC, Intel Xeon).", "rev-vdW-DF2 single point on a slab in our DFT code, with a search for lower electronic states, 5 runs (78 to 90 atoms): 14 to 204 s each on 16 vCPUs (AMD EPYC, Intel Xeon).", "a search for a fragment's poses with the learned potential PET-MAD (76 atoms): 651 s on 16 vCPUs (AMD EPYC).", "a search for a fragment's poses among spectators with the learned potential PET-MAD (90 atoms): 405 s on 16 vCPUs (AMD EPYC).", "r²SCAN+rVV10 single point on a slab in our DFT code, with a search for lower electronic states, 3 runs (78 to 90 atoms): 99 to 223 s each on 16 vCPUs (AMD EPYC, Intel Xeon).", "optB88-vdW single point on a slab in our DFT code, with a search for lower electronic states, 3 runs (78 to 90 atoms): 35 to 109 s each on 16 vCPUs (AMD EPYC, Intel Xeon).", "RPBE single point on a slab in our DFT code, with a search for lower electronic states, 3 runs (78 to 90 atoms): 23 to 32 s each on 16 vCPUs (AMD EPYC, Intel Xeon).", "rev-vdW-DF2 force constants of an adsorbate by finite differences in our DFT code, 2 runs (90 atoms): 301 to 761 s each on 16 vCPUs (AMD EPYC)."]}